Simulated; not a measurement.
{"property": "adsorption energy", "adsorbate": "HNMe2", "adsorbate_name": "dimethylamine", "adsorbate_formula": "C2H7N", "surface": "graphite(0001)", "series": ["Adsorption of HNMe2 on layered materials, changing the material"], "definition": "The energy of the slab with one adsorbate, less those of the relaxed clean slab and the free adsorbate, so that a negative one means binding. It has no zero-point, thermal or spin–orbit term.", "method": "Plane-wave PAW DFT, with a dipole correction and Gaussian smearing of 0.2 eV, extrapolated to none. r²SCAN+rVV10 relaxed the slabs at a cutoff of 570 eV with a shifted 3×3 mesh. rev-vdW-DF2 and RPBE-D3 are self-consistent single points on those structures, at 510 eV. D3 is the dftd3 library's, with zero damping for RPBE. The free adsorbate is in a box, at Γ with 0.01 eV of smearing, relaxed from a conformer that the learned potential OrbMol chose. The DFT code's cutoffs are the middle of a smooth edge, and its single points have its search for lower electronic states. The slab's runs have no spin.", "slab": "The slab was cut from the bulk crystal, with 3 sheets. The lowest 2 are held. Its cell has 150 C, and one adsorbate on one side, which is 0.77 per nm².", "search": "The learned potential PET-MAD with D3 and another learned potential proposed poses from 240 starts and 48 further moves. DFT took a few steps in 10 trials, and went on to relax 4. The search was for the whole molecule, and didn't look for its reactions, whose products may lie much lower. Starts were put in contact, so a barrier may lie between the gas and a structure here.", "known_errors": "Against 9 measured energies of hydrocarbons, N₂ and CO on graphite or graphene, r²SCAN+rVV10 passed our check. It missed them by 0.01 eV on average (3% of their mean), and changes between like cases by 0.02 eV (7%). The other methods' errors in the energies were 6% in rev-vdW-DF2 and 6% in RPBE-D3. In 76 adsorptions of molecules on silicon and, less often, its oxide and nitride, mostly weak ones, the mean differences from our values corrected to CCSD(T) were 8% (0.05 eV) for r²SCAN+rVV10, 10% for rev-vdW-DF2, 12% for ωB97M-V, 15% for RPBE-D3 and 17% for HSE06-D3. In 70 random cases, two searches that were at least as thorough as this one differed by over 0.05 eV in five (by up to 1.2 eV, or about 50%), and in a sixth only one of them found a minimum with the molecule whole. So a lower structure is missed in a few per cent or more. In 25 cases, 1.3 to 2 times the area moved the energy by 0.02 eV on average (1%), and 0.19 at most. In 27 cases on nine crystalline faces, a slab half as thick again moved it by 0.01 eV on average (1%) and 0.08 at most, but on rutile TiO₂(110) the thickness moved it by up to 0.3 eV (12%).", "adsorption_energy_eV": {"r²SCAN+rVV10": -0.35, "rev-vdW-DF2": -0.32, "RPBE-D3": -0.3}, "agreement": "The 3 functionals agree on the sign. They span 0.05 eV, or 14% of r²SCAN+rVV10's value.", "in_r²SCAN+rVV10": {"geometry": {"about": "A bond here is a distance within 0.4 Å of the sum of two covalent radii, or 0.3 Å with H.", "binding": "No atom of it is within bonding distance of the surface, and it has no ordinary hydrogen bond.", "pair_that_comes_nearest_to_a_bond_ang": {"adsorbate N to surface C": 3.27}, "height_of_its_lowest_N_over_the_outermost_C_ang": 3.03, "largest_move_in_the_slab_but_for_H_ang": {"C": 0.07}, "shortest_distance_to_its_periodic_images_ang": 8.1}, "parts_of_the_energy_eV": {"straining_the_slab": 0.0, "straining_the_adsorbate": 0.0, "joining_the_two_in_those_shapes": -0.35}, "rVV10's_term_within_the_whole_eV": -0.24, "bader_charges_e": {"net_on_the_adsorbate's_atoms": 0.01}, "dipole_of_the_free_adsorbate_debye": 0.97, "work_function_clean_and_covered_eV": [4.29, 4.0], "structure": {"about": "In Å, from the slab's nearest atom, with z along the outward normal.", "cell_ang": [[12.274, 0.0, 0.0], [-6.137, 10.629, 0.0], [0.0, 0.0, 28.0]], "adsorbate": ["C 0.22 0.12 3.36", "N 0.20 -1.29 3.04", "C 1.46 -1.95 3.36", "H -0.74 0.57 3.11", "H 0.44 0.34 4.42", "H 0.98 0.61 2.75", "H -0.56 -1.75 3.53", "H 1.39 -3.01 3.11", "H 1.76 -1.86 4.42", "H 2.25 -1.51 2.75"], "nearest_atoms_of_the_slab": ["C 0.00 0.00 0.00", "C 1.23 -2.12 0.00", "C 0.00 1.42 0.01", "C 1.23 -0.71 0.00", "C 2.45 -2.83 0.01", "C 2.45 0.00 0.01", "C 1.23 2.13 0.01", "C 3.68 -2.12 0.02", "C 3.68 -0.71 0.02", "C 2.46 1.42 0.02", "C -1.23 -0.71 0.01", "C 0.00 -2.83 0.01", "C -1.23 -2.12 0.01", "C -1.23 2.13 0.02", "C 2.46 -4.25 0.02", "C -2.45 0.00 0.02", "C 0.00 -4.25 0.02", "C -2.45 1.42 0.02", "C 1.23 -4.96 0.02"]}}, "orbital_levels_from_the_vacuum_eV": {"about": "An empty level within 1.2 eV of the vacuum is left out.", "r²SCAN+rVV10": {"free_adsorbate": {"highest_filled": -5.28}}}, "runs_below": "They are those on the slab with its adsorbate, and any that ran out of memory. The references' had like inputs, and are left out with their warnings. The first steps were stopped after six on purpose, which the DFT code can call a failure.", "run_times": ["relaxations with a learned potential, and not DFT (160 atoms): 27 s on one shared H100.", "search for poses with the learned potential PET-MAD-S 1.6.0 and D3 (160 atoms): 2,278 s on 16 vCPUs (AMD EPYC).", "r²SCAN+rVV10 first steps from several poses in the DFT code, 3 runs (160 atoms): 854 to 4,209 s each on 8 vCPUs (AMD EPYC, Intel Xeon).", "r²SCAN+rVV10 relaxation, 4 runs (160 atoms): 172 to 2,455 s each on 8 vCPUs (AMD EPYC, Intel Xeon).", "r²SCAN+rVV10 single point, 2 runs (160 atoms): 342 to 379 s each on 8 vCPUs (AMD EPYC, Intel Xeon).", "rev-vdW-DF2 and RPBE single points (160 atoms): 231 s on 8 vCPUs (Intel Xeon)."]}